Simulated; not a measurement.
{"formula": "Rb2Hg3Sn2S8", "space_group": "P2_1/c", "property": "band gap under pressure", "method": {"name": "r²SCAN+rVV10, from cells of slightly less and more volume with the shape and atoms relaxed, at 0 K", "program": "dft", "known_error": "In our tests of r²SCAN on nine mostly stiff crystals without moments, the gap's dE/d ln V was on average 1.0 eV from the measured one and its dE/dP 7 meV per GPa, though a soft crystal's error per GPa can be many times that."}, "notes": ["The slopes leave out spin–orbit coupling, which can change them.", "The remaining notes are on the crystal's structure and ground state.", "The gap in r²SCAN+rVV10 is typically 20 to 30% too narrow, by our tests."], "structure": {"cell": {"a": 10.151, "b": 6.551, "c": 13.314, "beta": 96.74}, "sites": [["Rb", "4e", 0.2296, 0.154, 0.3109], ["Hg", "2a", 0, 0, 0], ["Hg", "4e", 0.5008, 0.7111, 0.3897], ["Sn", "4e", 0.2791, 0.6883, 0.081], ["S", "4e", 0.0729, 0.7024, 0.6415], ["S", "4e", 0.2664, 0.6818, 0.4105], ["S", "4e", 0.27, 0.1787, 0.5743], ["S", "4e", 0.4645, 0.6747, 0.6812]], "relaxed_in": "r²SCAN+rVV10", "starting_structure": "a calculated one from the Materials Project"}, "values": {"gap_slope_with_pressure_meV_per_GPa": null, "gap_slope_with_log_volume_eV": null, "least_direct_gap_slope_with_log_volume_eV": 1.4, "hydrostatic_bulk_modulus_GPa": 19.4}, "ground_state": {"method": "r²SCAN+rVV10", "program": "dft", "energy_above_hull_meV_per_atom": 8, "band_gap_eV": 2.09, "band_gap_with_spin_orbit_eV": 2.08, "magnetic_order": "none"}, "notes_on_the_results": {"notes": ["With 2% less and more volume (steps of 0.02 in ln V), and the shape and atoms relaxed, the pressure changes by +0.41 and −0.37 GPa, which is a bulk modulus of 19.4 GPa. Each 1% of volume changes a by 0.17%, b by 0.37% and c by 0.44%, and the angles too.", "The r²SCAN+rVV10 gap changes by −13 meV when squeezed and by −3 meV when stretched. Those make no single slope, as the top of the valence bands moves to another k-point when squeezed. The squeezed side alone gives a dE/d ln V of 0.64 eV and the stretched side −0.16, and neither counts as a result.", "The least direct gap changes by −30 meV when squeezed and by +26 meV when stretched, so its dE/d ln V is 1.40 eV and its dE/dP is −72.2 meV per GPa."]}, "run_times": {"this_property": ["r²SCAN+rVV10 relaxation in a fixed cell, 7 runs (30 atoms, 48 k-points): from 23 s (3 steps) to 1.7 min (5 steps) on 16 vCPUs, summing to 8.1 min.", "r²SCAN+rVV10 single point with band energies, 3 runs (30 atoms, 12 k-points): from 35 s to 41 s (both of those: bands at 42 k-points) on 16 vCPUs (Intel Xeon), summing to 1.9 min.", "Together these used 2.6 vCPU-hours."]}}